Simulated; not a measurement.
{"formula": "CeGaO3", "space_group": "Pnma", "property": "magnetic ordering temperature, exchange couplings and magnons", "method": {"name": "r²SCAN+U (U = 1 eV on Ce) fit to collinear orders' energies, with a classical Monte Carlo", "program": "The DFT code and UppASD 6.0.2", "known_error": "Our tests had too few crystals with such spins to give its error."}, "notes": ["These values belong to the calculated collinear order, which may well not be the real one, and another order would have others.", "The couplings are from the energies of collinear orders, with the relaxed crystal held. 15 runs were made, in cells of up to 40 atoms. The k-meshes have 18 to 36 points.", "The Curie–Weiss temperature is much rougher than an ordering temperature, and can have the wrong sign where couplings compete.", "With the same couplings, quantum spins S would have mean-field and Curie–Weiss temperatures (S + 1)/S times as large as these classical ones.", "With a U the couplings and magnons may still be too strong. Classical spins order too low, which can hide that in the temperature.", "The remaining notes are on the crystal's structure and ground state.", "In our tests on UO₂, CeO₂ and CeF₃, the gap in r²SCAN+U was about 1 to 3 eV too narrow (against the measured gaps in Chen and Kaltsoyannis, J. Phys. Chem. C 126, 11426, 2022; Lukens et al., Chemical Science, 2023; and Itoh et al., Journal of Luminescence, 2009).", "r²SCAN+U can choose the wrong magnetic order, or give one to a crystal that really has none."], "caution": "Some of these results are doubtful; see the notes after them.", "values": {"curie_temperature_K": null}, "structure": {"cell": {"a": 5.516, "b": 7.771, "c": 5.463}, "sites": [["Ce", "4c", 0.0296, 0.25, 0.4934], ["Ga", "4a", 0, 0, 0], ["O", "4c", 0.4863, 0.25, 0.5736], ["O", "8d", 0.2156, 0.539, 0.7154]], "relaxed_in": "r²SCAN+U (U = 1 eV on Ce)", "starting_structure": "a calculated one from the Open Quantum Materials Database"}, "ground_state": {"method": "r²SCAN+U", "program": "dft", "energy_above_hull_meV_per_atom": 0, "magnetic_order": "ferromagnetic", "kind_of_order_is_decided_in_this_method": false}, "notes_on_the_results": {"notes": ["Because of the f moments of Ce, none of the figures below is given as a value.", "They are fitted to E = −Σ J e·e over pairs of unit vectors, so a positive J favours parallel spins. There are 7 couplings, out to 5.7 Å, which take in those of longer bonds. The fit misses the energies by 0.00 meV per spin, where those energies span 0.65 meV per spin. The spins are Ce 1.0 μB, by the orders' net moments. Spin–orbit coupling is left out, and the functional describes the f moments of Ce badly, so what follows may be far from the truth.", "The chief couplings in meV, each with the first atom's number of such neighbours: Ce–Ce +0.09 (2 at 3.83 Å), +0.10 (2 at 3.90 Å), +0.13 (2 at 3.93 Å), 0.00 (4 at 5.34 Å), −0.01 (2 at 5.46 Å), +0.03 (2 at 5.52 Å), +0.01 (4 at 5.66 Å).", "All of one atom's couplings add up to: Ce +0.70 meV.", "In the model this order is stable against every small turn, so no spiral, canting or other order lies lower.", "In a classical Monte Carlo (UppASD) it orders at 2.0 K, against 2.7 K in mean field. The Curie–Weiss temperature is +2.7 K.", "Magnons, by UppASD's linear spin-wave theory without anisotropy: their band is 2.6 meV wide, and the stiffness D of ħω = Dq² is 3.6 meV Å², the geometric mean of three principal values that run from 2.9 to 5.1. That is an exchange stiffness A of 0.02 pJ/m.", "The remaining notes are on the crystal's structure and ground state.", "The magnetic order is undecided, since the lowest states are too close to rank with confidence."]}, "run_times": {"this_property": ["r²SCAN+U single point, 5 runs (spin-polarised): from 54 s (20 atoms, 36 k-points) to 3.3 min (40 atoms, 18 k-points) on 4 vCPUs (AMD EPYC), summing to 7.8 min.", "r²SCAN+U single point, 10 runs (40 atoms, spin-polarised): from 42 s (18 k-points) to 78 s (3×3×3 k-mesh) on 16 vCPUs (AMD EPYC), summing to 9.7 min.", "UppASD, classical Heisenberg Monte Carlo temperature scan with the model's ground state and spin waves (4 spins and 36 couplings per cell, supercells of some thousands of spins): 15 s on 16 vCPUs (Intel Xeon).", "Together these used 3.2 vCPU-hours."]}}